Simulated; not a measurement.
{"formula": "Cr2As", "space_group": "P-62m", "property": "dilute substitutional solute", "of": {"solute": "Al"}, "method": {"name": "r²SCAN supercell, relaxed in a fixed cell and corrected for its strain", "program": "dft", "known_error": "In pure non-magnetic metals, plain r²SCAN missed 22 measured heats of solution by 0.13 eV on average and up to 0.5, 32 changes of volume by 0.6 Å³ and up to 3.8, with transition metals' the worst, and 18 bindings with a vacancy by 0.07 eV and up to 0.2, and all three heats at saturation were 0.3 to 0.7 eV too high; no compound was checked; no magnet was checked in this functional."}, "notes": ["One atom of Al took the place of one of As or Cr in a ferrimagnetic supercell of 54 atoms that repeats every 9.9 Å, and the atoms were relaxed in the fixed cell. Each of four unlike sites was calculated.", "An element's sites are numbered in the order in which the structure lists them.", "The remaining notes are on the crystal's structure and ground state.", "A real form can lie above another if it is made at high pressure or temperature. DFT can also misrank two forms, as r²SCAN puts rutile above anatase, and hcp Co above bcc.", "r²SCAN puts the magnetic metals Cr, Fe and Co too low in energy beside many of their compounds, so one that has been made can seem unstable, most of all where that element is among its competing phases.", "r²SCAN can give a metal moments that are too large, or that the real one lacks, and can choose the wrong order.", "r²SCAN's large moments on Cr made several metals' volumes over 5% too large in our tests."], "caution": "The crystal's structure or ground state is in some doubt; see the notes after the results.", "values": {"replaces": "As", "site": ["As", "1a", 0, 0, 0], "heat_of_solution_from_its_element_eV": 0.29, "chemical_potential_of_the_replaced_atom_for_that_heat_from_its_element_eV": -0.81, "heat_of_solution_at_saturation_eV": 0.85, "change_of_volume_Å3_per_solute_atom": 2.9}, "structure": {"cell": {"a": 6.504, "c": 3.744}, "sites": [["Cr", "3f", 0.4007, 0, 0], ["Cr", "3g", 0.7495, 0, 0.5], ["As", "1a", 0, 0, 0], ["As", "2d", "1/3", "2/3", 0.5]], "relaxed_in": "r²SCAN", "starting_structure": "a calculated one from the Materials Project"}, "ground_state": {"method": "r²SCAN", "program": "dft", "energy_above_hull_meV_per_atom": 89, "magnetic_order": "ferrimagnetic"}, "notes_on_the_results": {"notes": ["Its heat of solution on As1 is 0.29 eV, counted from fcc Al (space group Fm-3m). By these energies the host lies above a mixture of other phases, and so can't grow in equilibrium. The conditions that those would set stand in for its growth, with a chemical potential, counted from the element at 0 K, of −0.81 eV for As. The heat would be 0.48 eV on Cr2, 0.49 eV on Cr1 and 0.72 eV on As2. At saturation the heat on As1 is 0.85 eV, with chemical potentials, counted from the elements at 0 K, of −0.57 eV for Al and −0.81 eV for As, in equilibrium with elemental Cr, solid CrAs from the Materials Project and solid Cr₄Al from Alexandria. That heat depends on how stable solid Cr₄Al really is, for which only a predicted structure was used. The higher the heat at saturation, the less dissolves. The host lies 89 meV per atom above its competing phases of other formulas, and is taken as level with them for the chemical potentials, which is a convention: setting them by the host and some of those phases could move a heat by many times that much.", "With the Al on As1, relaxing moves the nearest atoms: 9 Cr by 0.01 Å outwards on average. The Al stays on the site, and as nearest neighbours has 9 Cr at 2.50 to 2.60 Å. By the cell's stress and the host's bulk modulus, each atom of Al would swell the crystal by 2.9 Å³, or 19% of a mean atom's volume. The Al has next to no moment. It changes the crystal's net moment by −0.72 μB.", "On Cr2 the Al would change the volume by +3.4 Å³, has next to no moment, and has 4 As at 2.56 to 2.59 Å and 8 Cr at 2.77 to 2.98 Å. On Cr1 it would change the volume by −1.3 Å³, has a moment of 0.11 μB along the host's, and has 6 Cr at 2.75 to 3.01 Å and 5 As at 2.75 to 2.83 Å. On As2 it would change the volume by +4.3 Å³, has next to no moment, and has 9 Cr at 2.52 to 2.68 Å.", "No site between the atoms was calculated. Each cell was relaxed again after the Al had been pushed 0.3 Å off its place, so that no symmetry could hold it. That gained no more than 0.02 eV. A lower form may still have been missed. Zero-point motion and the entropy of vibrations are left out.", "The remaining notes are on the crystal's structure and ground state.", "Another structure of this formula, a measured one (COD 9008330) in space group P4/nmm, lies 16 meV per atom below the crystal."]}, "run_times": {"this_property": ["Choice of a supercell: 3 s on 16 vCPUs (AMD EPYC).", "r²SCAN single point, 7 runs (spin-polarised): from 43 s (9 atoms, 1,050 k-points) to 8.1 min (54 atoms, 175 k-points) on 16 vCPUs, summing to 28 min.", "r²SCAN relaxation in a fixed cell, 12 runs (54 atoms, 3×3×3 k-mesh, spin-polarised): from 75 s (4 steps) to 5.9 min (6 steps) on 16 vCPUs, summing to 41 min.", "Together these used 19 vCPU-hours.", "Its runs, timed or not, include those on the perfect crystal, but not any shared ones behind its elements' energies and its competing phases."]}}